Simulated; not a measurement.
{"formula": "PtOF2", "space_group": "Pca2_1", "property": "point defect", "of": {"defect": "Cl on F's site", "site": ["F", "4a", 0.1644, 0.7339, 0.1675]}, "method": {"name": "HSE06 supercell at one k-point, with the atoms held where r²SCAN+rVV10 left them after a search in PBEsol, and corrected for its size", "program": "VASP 6.6.1, with our DFT code for the band gap and the permittivities, and pydefect 0.10.1 for the correction"}, "notes": ["Charges from +2 to −2 were calculated, in a supercell of 64 atoms whose images lie 9.8 Å apart. There, at one mean-value k-point, away from Γ, VASP relaxed 16 defect structures with PBEsol, and then, with r²SCAN+rVV10, the best at each charge that the defect held. A relaxation stops, often at its first step in the second functional, once it is predicted to gain under 4 meV more in the first or 8 meV in the second, and that gain is counted. One that runs out of steps may have up to 50 meV left. The size correction (after Kumagai and Oba) uses a static permittivity of 4.4 to 8.6 by axis. Of two sites it is on the one that is lowest at a charge of 0, by 0.32 eV in PBEsol. Its other charges were started only there, and on another site its levels may differ.", "An electron that might trap itself beside it wasn't sought. Only the nearest neighbours are listed, so longer bonds may be left out.", "In such a compound of Pt, HSE06's gap may be too wide as well as too narrow, and the levels' depths err with it.", "The remaining notes are on the crystal's structure and ground state.", "With spin–orbit coupling a gap in r²SCAN+rVV10 is usually too narrow, so it needn't be nearer the real one than the gap without."], "caution": "The crystal's structure or ground state is in some doubt; see the notes after the results.", "structure": {"cell": {"a": 4.895, "b": 7.478, "c": 4.938}, "sites": [["Pt", "4a", 0.007, 0.1625, 0], ["O", "4a", 0.1461, 0.0721, 0.3508], ["F", "4a", 0.1541, 0.3816, 0.1218], ["F", "4a", 0.1644, 0.7339, 0.1675]], "relaxed_in": "r²SCAN+rVV10", "starting_structure": "a calculated one from the Open Quantum Materials Database"}, "values": {"host_band_gap_eV": 2.42, "stable_charges": [0], "transition_levels": []}, "ground_state": {"method": "r²SCAN+rVV10", "program": "our DFT code", "energy_above_hull_meV_per_atom": 40, "magnetic_order": "none"}, "notes_on_the_results": {"notes": ["VASP then ran HSE06 on one of the defect's structures and on the perfect cell, with the atoms held. Those are the states that were stable in r²SCAN or might become so, and the hybrid hasn't tested any other charge. The valence-band top is the perfect cell's highest level, moved by r²SCAN's step from its k-point to the true top, and the gap of 2.4 eV is HSE06's by our DFT code. These values leave out spin–orbit coupling, which narrows the ground state's gap by 0.18 eV.", "The defect is neutral at every Fermi level, with no level found in the gap. No positive state was found to be stable in the gap. No negative state was found to be stable in the gap.", "Counting from the valence-band top, the study from r²SCAN+rVV10's energies, in the same gap, has no level in the gap.", "At a charge of 0, it has 2 Pt at 2.22 to 2.25 Å and 4 F at 2.38 to 2.70 Å, where F had 2 Pt at 2.01 Å and 3 F at 2.56 to 2.65 Å, and lies 0.3 Å off the site.", "The remaining notes are on the crystal's structure and ground state.", "In our tests on compounds of Rh, Ir, Pd, Pt or Au with oxygen or a halogen, so narrow a gap in r²SCAN+rVV10 was typically 45 to 65% narrower than HSE06's, which may itself be too wide."], "on_the_method": {"known_error": "This sort of defect wasn't checked systematically, but donors' levels deeper than 0.1 eV were 0.3 eV from measured ones on average, and anion vacancies' 0.5 eV."}}, "run_times": {"this_property": ["Our DFT code, r²SCAN single point, 2 runs (16 atoms): 10 s (75 k-points) and 19 s (216 k-points) on 4 vCPUs (AMD EPYC).", "Our DFT code, r²SCAN single point with band energies (16 atoms, 75 k-points, bands at 95 k-points): 14 s on 16 vCPUs (AMD EPYC).", "Our DFT code, r²SCAN single point with band energies (16 atoms, 75 k-points, bands at 28 k-points): 15 s on 4 vCPUs (AMD EPYC).", "Our DFT code, HSE06 single point with band energies (16 atoms, 96 k-points, bands at 1 k-point): 93 s on 16 vCPUs (AMD EPYC).", "Our DFT code, r²SCAN single point with band energies (16 atoms, 96 k-points, bands at 4 k-points): 16 s on 4 vCPUs (AMD EPYC).", "Our DFT code, r²SCAN DFPT Γ-point phonons, permittivity and Born charges with their ground state (16 atoms, 150 k-points, further k-points of its own for the field's response): 90 s on 16 vCPUs (AMD EPYC).", "pydefect, finite-size charge corrections, 14 runs: 2 s each on 4 vCPUs, summing to 28 s.", "Its runs, timed or not, include those on the perfect crystal, and the semilocal search for the defect's structures."]}}